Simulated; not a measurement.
{"formula": "Ba(OH)2·H2O", "space_group": "Pmc2_1", "property": "Seebeck coefficient against doping and temperature", "of": {"carriers": "electrons"}, "method": {"name": "Boltzmann equation at a constant relaxation time, on HSE06's bands with spin–orbit coupling, as our own script fitted them to its levels and r²SCAN's", "program": "The DFT code and BoltzTraP2 26.3.1", "known_error": "In our only tests with gaps over 1 eV in r²SCAN, on three oxides and TiCoSb, whose gaps reach 2.2 eV, it fell short of all 14 measured coefficients, typically by a third."}, "notes": ["BoltzTraP2 interpolated the bands from 280 k-points that symmetry leaves distinct, and misses further points near the edges by about 1 meV.", "Each mass is that of one parabolic band with as many electrons and the same conductivity or Seebeck coefficient.", "The values without an axis are for grains of all orientations side by side.", "While one sign of carrier conducts, the coefficient depends on how the relaxation time changes with energy, and not on its length. The second set of values has scattering in proportion to the density of states, which in doped crystals missed measurements by more, nearly always falling short, and sometimes had the wrong sign.", "The highest power factor is sought among the dopings of 10¹⁷ to 10²¹ per cm³ that give the coefficient the carriers' own sign, and leave the Fermi level within 0.5 eV of the gap.", "Doping only moves the Fermi level in the static crystal's bands, which is crude at 10²¹ per cm³. Phonon drag and polarons are left out, and whether the crystal can be so doped or so heated isn't calculated.", "The remaining notes are on the crystal's structure and ground state.", "The gap in r²SCAN+rVV10 is typically 20 to 30% too narrow, by our tests."], "caution": "Some of these results are doubtful; see the notes after them.", "structure": {"cell": {"a": 3.914, "b": 6.259, "c": 6.77}, "sites": [["Ba", "2a", 0, 0.1503, 0], ["O", "2a", 0, 0.2925, 0.3934], ["O", "2b", 0.5, 0.0613, 0.7176], ["O", "2b", 0.5, 0.4717, 0.0336], ["H", "2b", 0.5, 0.1916, 0.6407], ["H", "2b", 0.5, 0.4843, 0.1759], ["H", "4c", 0.2004, 0.3732, 0.448]], "relaxed_in": "r²SCAN+rVV10", "starting_structure": "a calculated one from the Materials Project"}, "values": {"net_doping_per_cm3": [1e+18, 1e+19, 1e+20, 1e+21], "seebeck_coefficient_microvolt_per_K": {"300 K": [-405, -214, -69, null], "600 K": [-495, -300, -126, null], "900 K": [-549, -352, -168, null]}, "seebeck_coefficient_with_scattering_by_density_of_states_microvolt_per_K": {"300 K": [-355, -170, -44, null], "600 K": [-445, -251, -86, null], "900 K": [-497, -301, -122, null]}, "seebeck_coefficient_by_axis_microvolt_per_K": {"a": {"300 K": [-405, -214, -69, null], "600 K": [-495, -299, -126, null], "900 K": [-549, -352, -168, null]}, "b": {"300 K": [-404, -214, -69, null], "600 K": [-494, -299, -124, null], "900 K": [-547, -350, -166, null]}, "c": {"300 K": [-405, -214, -70, null], "600 K": [-496, -301, -127, null], "900 K": [-550, -354, -170, null]}}, "conductivity_over_relaxation_time_1e18_per_ohm_m_s": {"300 K": [0.055, 0.55, 5.2, null], "600 K": [0.053, 0.53, 5.1, null], "900 K": [0.051, 0.51, 4.9, null]}, "conductivity_over_relaxation_time_by_axis_1e18_per_ohm_m_s": {"a": {"300 K": [0.049, 0.48, 4.6, null], "600 K": [0.047, 0.47, 4.5, null], "900 K": [0.045, 0.45, 4.3, null]}, "b": {"300 K": [0.054, 0.54, 5.1, null], "600 K": [0.052, 0.52, 5.0, null], "900 K": [0.05, 0.5, 4.8, null]}, "c": {"300 K": [0.062, 0.62, 6.0, null], "600 K": [0.061, 0.6, 5.8, null], "900 K": [0.059, 0.58, 5.7, null]}}, "fermi_level_above_the_conduction_band_bottom_eV": {"300 K": [-0.06, 0.01, 0.15, null], "600 K": [-0.17, -0.04, 0.13, null], "900 K": [-0.3, -0.12, 0.1, null]}, "conductivity_mass_in_electron_masses": {"300 K": [0.51, 0.51, 0.54, null], "600 K": [0.53, 0.53, 0.55, null], "900 K": [0.55, 0.55, 0.57, null]}, "seebeck_mass_in_electron_masses": {"300 K": [0.5, 0.5, 0.51, null], "600 K": [0.51, 0.51, 0.51, null], "900 K": [0.51, 0.51, 0.52, null]}, "highest_power_factor_over_relaxation_time_1e10_W_per_m_K2_s": {"300 K": 2.9, "600 K": 8.1, "900 K": 14}, "doping_at_that_power_factor_per_cm3": {"300 K": 3e+19, "600 K": 9e+19, "900 K": 2e+20}, "seebeck_coefficient_at_that_power_factor_microvolt_per_K": {"300 K": -131, "600 K": -135, "900 K": -139}, "gap_of_these_bands_eV": 6.13}, "ground_state": {"method": "r²SCAN+rVV10", "program": "dft", "energy_above_hull_meV_per_atom": 0, "magnetic_order": "none"}, "notes_on_the_results": {"notes": ["The bands are r²SCAN's, corrected by a fit to HSE06's own levels at 50 k-points. Near the edges the fit misses a point that is left out of it by about 2 meV, on average.", "The bands have a gap of 6.13 eV, against a gap of 4.98 eV in r²SCAN with spin–orbit coupling.", "Within 0.3 eV of their bottom, the conduction bands have minima at Γ (one valley).", "A null Seebeck coefficient at one doping is where the Fermi level would lie over 0.5 eV beyond the gap, which wasn't calculated."]}, "run_times": {"this_property": ["r²SCAN single point, 2 runs (16 atoms): 8 s (54 k-points) and 21 s (224 k-points) on 4 vCPUs (AMD EPYC).", "r²SCAN single point with band energies (16 atoms, 54 k-points, bands at 87 k-points): 9 s on 16 vCPUs (AMD EPYC).", "r²SCAN single point with band energies, 2 runs (16 atoms, 54 k-points): 9 s (bands at 7 k-points) and 13 s (bands at 26 k-points) on 4 vCPUs (AMD EPYC).", "r²SCAN+SOC single point with band energies, 6 runs (16 atoms, 54 k-points): from 12 s (bands at 12 k-points) to 28 s (bands at 105 k-points) on 16 vCPUs (Intel Xeon), summing to 1.8 min.", "Gaussian-process model of a hybrid's correction to the bands, 3 runs: 2 s each on 4 vCPUs (AMD EPYC), summing to 6 s.", "HSE06+SOC single point with band energies, 2 runs (16 atoms, 45 k-points, light settings): 1.8 min (bands at 17 k-points) and 3.1 min (bands at 21 k-points) on 16 vCPUs (Intel Xeon).", "BoltzTraP2, band interpolation and Boltzmann transport (16 atoms, 20 bands, 280 irreducible k-points): 6 s on 4 vCPUs (AMD EPYC).", "BoltzTraP2, band interpolation and search for valleys (16 atoms, 20 bands, 280 irreducible k-points): 3 s on 4 vCPUs (AMD EPYC).", "Together these used 1.9 vCPU-hours."]}}